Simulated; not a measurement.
{"formula": "Cs2CeY2S6", "space_group": "C2/m", "property": "relaxed structure and formation energy", "method": {"name": "r²SCAN+rVV10", "program": "dft", "known_error": "On compounds with a large volume per atom in our tests, it missed measured formation enthalpies by 0.06 eV per atom and volumes by 1.7% on average. Its competing phases and elements may have used any of our builds. Put on one zero, their energies agreed within 0.13 meV per atom in nine of ten, but about one magnetic run in fifty ended in another state."}, "notes": ["A learned potential took the relaxation's first steps, and DFT finished it. No distortion of lower symmetry was looked for, except any that an order of spins or orbitals brings, so the crystal may be unstable against one.", "The hull is built from a list of measured and predicted phases of these elements, in the same method. Most of those were relaxed by a learned potential and then loosely by DFT, which in a few left the potential's cell as it was.", "In our tests the cohesive energies of 22 transition metals missed by 0.4 eV per atom on average, and a compound carries its elements' errors in proportion.", "A label such as S1 counts that element's sites, in the structure's order.", "The formation energy is relative to bcc Cs, fcc Ce, hcp Y (ferromagnetic in r²SCAN+rVV10, unlike the real metal; the moments lower that metal by about 40 meV per Y atom) and orthorhombic S₈.", "Our list of phases has no other structure of this formula, so none was compared.", "r²SCAN leaves the 4f electron of trivalent Ce at the Fermi level, which can make an insulator a metal. A partly filled 4f shell has several states in r²SCAN, and a calculation can end in one that is up to 0.1 eV per atom above the lowest.", "The gap in r²SCAN+rVV10 is typically 20 to 30% too narrow, by our tests."], "caution": "Some of these results are doubtful; see the notes after them.", "structure": {"cell": {"a": 6.973, "b": 12.089, "c": 8.49, "beta": 106.09}, "sites": [["Cs", "4g", 0, 0.1679, 0], ["Ce", "2c", 0, 0, 0.5], ["Y", "4h", 0, 0.3336, 0.5], ["S", "4i", 0.2704, 0, 0.3211], ["S", "8j", 0.2254, 0.1661, 0.6788]], "relaxed_in": "r²SCAN+rVV10", "before_relaxation": {"source": "a calculated one from the Alexandria database", "space_group": "C2/m", "cell": {"a": 7.043, "b": 12.199, "c": 8.575, "beta": 106.15}, "sites": [["Cs", "4g", 0, 0.168, 0], ["Ce", "2c", 0, 0, 0.5], ["Y", "4h", 0, 0.3337, 0.5], ["S", "4i", 0.2701, 0, 0.3234], ["S", "8j", 0.2246, 0.1662, 0.6768]]}}, "values": {"formation_energy_eV_per_atom": -2.139, "energy_above_hull_meV_per_atom": 17, "cohesive_energy_eV_per_atom": 5.14, "band_gap_eV": 1.51, "gap_is_direct": true, "least_direct_gap_eV": 1.51, "density_g_per_cm3": 3.75, "volume_Å3_per_atom": 31.26, "magnetic_order": "none", "dimensions_of_bonding": 3, "is_polar": false, "nearest_neighbours_Å": {"Ce–S": 2.73, "Y–S": 2.75, "Cs–S": 3.5}, "neighbours": {"Cs": "6 S (4 at 3.50 and 2 at 3.51 Å)", "Ce": "6 S (2 at 2.73 and 4 at 2.74 Å) [CeS₆ octahedron, angles 86 to 94°]", "Y": "6 S at 2.75 Å [YS₆ octahedron, angles 85 to 95°]", "S1": "1 Ce at 2.73 Å, 2 Y at 2.75 Å and 2 Cs at 3.50 Å", "S2": "1 Ce at 2.74 Å, 2 Y at 2.75 Å and 2 Cs at 3.50 and 3.51 Å"}, "lowest_mixture_of_other_formulas": [{"formula": "CsYS2", "space_group": "P6_3/mmc", "share_of_atoms": 0.643, "formation_energy_eV_per_atom": -2.181, "structure_is_by_analogy": true}, {"formula": "Ce3S5", "space_group": "Pnma", "share_of_atoms": 0.168, "formation_energy_eV_per_atom": -2.321, "structure_is_by_analogy": true}, {"formula": "CsCe2S6", "space_group": "Amm2", "share_of_atoms": 0.126, "formation_energy_eV_per_atom": -1.72, "structure_is_by_analogy": true}, {"formula": "CsY3S5", "space_group": "Pnma", "share_of_atoms": 0.063, "formation_energy_eV_per_atom": -2.333, "structure_is_by_analogy": true}], "energy_above_that_mixture_meV_per_atom": 17}, "notes_on_the_results": {"notes": ["Through its 6 S, Ce shares edges with 6 Y. Through its 6 S, Y shares edges with 3 Ce and 3 Y. That count leaves out Cs.", "The relaxed crystal is itself among the listed phases, one from Alexandria.", "No moments survive from a start with parallel spins.", "The band gap is direct, at the zone-boundary point k = (0, 1, 0). The valence bands are as high at Γ, to within 0.01 eV. The conduction bands are as low at the zone-boundary point k = (0.5, 0.5, −0.5), to within 0.01 eV. Here k is in the reciprocal axes of the conventional cell.", "Its Ce comes out tetravalent, with no moment, which is doubtful in a compound without N, O, F or Cl: in our tests Ce was trivalent in all 30 such compounds that had a gap and a measured structure, though most of their formulas ask for that. So the real crystal, if it exists, may have moments on Ce, and then a narrower gap or none, whatever the method's usual error."]}, "run_times": {"relaxation_and_ground_state": ["The learned potential PET-MAD, first guess at the structure, which DFT may not use (11 atoms): 11 s on 4 vCPUs (AMD EPYC).", "r²SCAN+rVV10 single point (11 atoms, 30 k-points, spin-polarised): 15 s on 4 vCPUs (Intel Xeon).", "r²SCAN+rVV10 single point (11 atoms, 108 k-points): 9 s on 16 vCPUs (AMD EPYC).", "r²SCAN+rVV10 relaxation (11 atoms, 30 k-points, 4 steps): 6 s on 16 vCPUs (Intel Xeon).", "r²SCAN+rVV10 single point with band energies, 2 runs (11 atoms, 30 k-points): 9 s (bands at 77 k-points) and 9 s (bands at 37 k-points) on 16 vCPUs.", "Together these used 11 vCPU-minutes."]}}